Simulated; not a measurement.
{"property": "hyperfine couplings of a paramagnetic defect, as ESR and ENDOR would see them", "host": "zinc-blende GaP", "formula": "GaP", "defect": "O on a site of P next to a vacancy of Ga", "symbol": "O_P–v_Ga", "charge": -1, "spin_S": "1/2", "method": "Every coupling is calculated by DFT, and not measured, in the plane-wave PAW program VASP 6.6.1 (a patched build), with the tensors as in Szász, Hornos, Marsman and Gali (Phys. Rev. B 88, 075202). Each is under its method's name: the screened hybrid HSE06; DD-PBE0, an unscreened hybrid with a share of 1/ε∞ = 0.107 of exact exchange (with ε∞ from r²SCAN in our DFT code); the meta-GGA r²SCAN; or the GGA PBEsol. With less exact exchange a trapped carrier tends to spread further. The cell has 216 sites, on r²SCAN's lattice from our DFT code, with one mean-value k-point, a cutoff of 400 eV and the PAW files Ga_GW, O and P_GW. The starting structure and the spin came from an earlier search over sites, shapes and spins, in r²SCAN and HSE06 in our DFT code. That state was first relaxed more tightly in HSE06 in that program. HSE06 relaxed it at that spin, aiming at forces under 0.05 eV/Å. Each method was then made self-consistent at that one structure and spin, from HSE06's orbitals. To show the one k-point's error, which is probably smaller in the hybrids, PBEsol was also run on a 2×2×2 Monkhorst–Pack mesh. The contact term includes VASP's perturbative term for the core's polarisation at O, which VASP finds with a GGA's potential in every method. It leaves out the frozen core's polarisation at Ga and P. No quadrupole coupling is given for Ga, as the field gradient there depends too much on the PAW file or on spin–orbit coupling. The calculation is scalar-relativistic, with no spin–orbit coupling, and so has no g shift and no orbital term. It has no vibrations either. Nuclear spins, moments and abundances are from EasySpin's table, after Stone (IAEA INDC(NDS)-0658 and 0650).", "lab_check": "For nuclei other than transition-metal guests' own, the method passed its check against 73 measured couplings of 45 centres: HSE06's median error in a coupling's size was 7%, with 65 within 30%. DD-PBE0's was 7%, r²SCAN's 10% and PBEsol's 19%. HSE06's median error in 16 measured quadrupole couplings' sizes was 8%, and 58 of 71 centres had the point group of their source's model. Signs weren't checked, and many of the measured values were read from abstracts or from others' tables. Another 8 measured centres have no finished calculation.", "known_error": "In tests in HSE06 on a few centres, the largest coupling of the atom with the most spin changed by up to 7% in a cell twice as large (5 centres, in SiC, AlN, Si₃N₄ and HfO₂), by up to 3% with a higher cutoff and finer grids (9 centres), and by under 1% when relaxed further (10). In the first two of those tests, weaker couplings changed by up to 11% and 6%. All of those were at the Γ point. For five more centres in smaller cells of InGaZnO₄, In₂O₃ and ZnO, three of them at a mean-value point, the higher cutoff and finer grids changed none by over 4%. In narrower gaps the spin reaches further, and the errors are larger: for Se⁺ in Si, in PBEsol, 512 sites on a mesh changed the nearest Si's coupling by about 20%, and a weaker one by over a factor of two. Each PAW file was tested on a few small radicals or free ions, against all-electron X2C in PySCF in the same functional, with the coupling's operator by our own code. Each isotope below has VASP's error in a for the worst test with s-like spin, and for the worst with pure p or d spin, whose a comes from polarisation alone, where there was such a test. Those errors are percentages of the all-electron HSE06 value, and a positive one lies on the side away from zero. With p or d spin, much of r²SCAN's and PBEsol's difference from HSE06 in a is this error in the core's treatment, so b and the atoms' spins compare the functionals more fairly. The field gradients weren't tested in that way. Quadrupole couplings of B, Zn, Ga, Ge and In may be somewhat off. Searching 61 defects again, with three times the random moves, found a lower state at 7 of their 183 stable charges (4%).", "definitions": "Couplings are for H = S·A·I, with the state's whole spin S, and include the sign of the isotope's magnetic moment. The isotropic part a is the contact term. The axial part b is half of the dipolar principal value of largest size, so an axial tensor has a + 2b along its axis and a − b across it. At g = 2, 28.0 MHz splits a line by 1 mT. Vzz is the electric field gradient's principal value of largest size, and η is |Vxx − Vyy|/|Vzz|. In the methods other than HSE06, b and Vzz are from the principal values whose axes lie nearest to HSE06's. An atom's spin is the net spin, in electrons, of all the space that is nearer to it than to any other atom, so a vacancy's is shared among its neighbours. The parts by angular momentum are those within its PAW sphere, which misses much of a diffuse orbital and can take in some of a neighbour's. Places are in Å from the defect's middle. They and the axes are in the Cartesian frame of the primitive cell below. A small v is a vacancy.", "notes": ["The energy changes little in HSE06 as the spin is shared otherwise among its atoms, so a real centre may share it otherwise, or show an average."], "structure_in_HSE06": {"in_words": "One O lies 0.54 Å from a 4-fold site of P, with 3 Ga at 1.99 Å. A 4-fold site of Ga is empty, 2.90 Å from the O.", "atoms_as_element_x_y_z_spin": ["O 0.84 0.84 0.84 0.00", "Ga 1.78 1.81 -0.62 0.00", "Ga 1.78 -0.62 1.81 0.00", "Ga -0.62 1.80 1.79 0.00", "P -2.03 0.36 -2.10 0.05", "P -2.02 -2.11 0.35 0.05", "P 0.49 -2.23 -2.22 0.62"]}, "spin_on_all_atoms_by_element": {"HSE06": {"Ga": 0.08, "O": 0.0, "P": 0.92}, "DD-PBE0": {"Ga": 0.1, "O": 0.0, "P": 0.9}, "r²SCAN": {"Ga": 0.08, "O": 0.0, "P": 0.92}, "PBEsol": {"Ga": 0.12, "O": 0.0, "P": 0.88}, "PBEsol on the mesh": {"Ga": 0.12, "O": 0.0, "P": 0.88}}, "isotopes": {"¹⁷O": {"I": "5/2", "γ/2π_MHz/T": -5.774, "Q_barn": -0.0256, "natural_abundance_percent": 0.038, "tests_on_radicals": {"with s-like spin": {"all_electron_a_in_HSE06_MHz": -275, "VASP's_error_percent": {"HSE06": 3, "r²SCAN": 15, "PBEsol": 6}}, "with pure p spin": {"all_electron_a_in_HSE06_MHz": -58.8, "VASP's_error_percent": {"HSE06": 5, "r²SCAN": 69, "PBEsol": 19}}, "VASP's_error_in_b_in_HSE06_percent": 2}}, "³¹P": {"I": "1/2", "γ/2π_MHz/T": 17.251, "natural_abundance_percent": 100.0, "tests_on_radicals": {"with s-like spin": {"all_electron_a_in_HSE06_MHz": 1159, "VASP's_error_percent": {"HSE06": 2, "r²SCAN": -4, "PBEsol": 3}}, "with pure p spin": {"all_electron_a_in_HSE06_MHz": 131, "VASP's_error_percent": {"HSE06": 14, "r²SCAN": -21, "PBEsol": 31}}, "VASP's_error_in_b_in_HSE06_percent": -1}}, "⁶⁹Ga": {"I": "3/2", "γ/2π_MHz/T": 10.248, "Q_barn": 0.171, "natural_abundance_percent": 60.108, "tests_on_radicals": {"with s-like spin": {"all_electron_a_in_HSE06_MHz": 1783, "VASP's_error_percent": {"HSE06": 1, "r²SCAN": -4, "PBEsol": 1}}, "with pure p spin": {"all_electron_a_in_HSE06_MHz": -310, "VASP's_error_percent": {"HSE06": 6, "r²SCAN": 39, "PBEsol": 2}}, "VASP's_error_in_b_in_HSE06_percent": 3}}}, "about_the_shells": "No symmetry was imposed on the runs. The approximate point group has those of the crystal's operations that keep the nearby atoms within 0.07 Å (0.2 Å in a flexible network, if its bonds match), and the main spins and their couplings within 15%, in HSE06 or on a mesh if one was run. Spins and tensors are averaged over it, since the supercell and its k-point often have less symmetry than the defect. Where they split like nuclei by more than that, the group found is too low. A shell is the nuclei of one element that lie about as far from the defect's middle and whose principal values match within about 5% of the largest, by symmetry or by chance. Its values are their mean, and its place, neighbours and axis are those of one of them. Only the defect's own atoms, those with the most spin and the most strongly coupled are given, and none that lies nearly as close to the defect's image in the next cell. The values are for one frozen structure, whose spin can be gathered on fewer atoms than ESR finds. A real centre that hops or tunnels between like distortions shows their average, and one on another of the host's sites may differ.", "approximate_point_group": "Cs", "shells": [{"nucleus": "¹⁷O", "count": 1, "role": "the defect's own", "place_Å": "0.84 0.84 0.84", "from_the_nearest_atom_with_the_most_spin_Å": 4.34, "neighbours": "3 Ga at 1.99 Å", "spin_on_each_atom": {"HSE06": 0.002, "DD-PBE0": 0.002, "r²SCAN": 0.002, "PBEsol": 0.002, "PBEsol on the mesh": 0.002}, "spin_in_its_sphere_in_HSE06": {"p": 0.001}, "isotropic_a_MHz": {"HSE06": 0.28, "DD-PBE0": 0.24, "r²SCAN": 0.16, "PBEsol": 0.09, "PBEsol on the mesh": 0.18}, "core's_part_of_a_in_HSE06_MHz": 0.17, "axial_b_MHz": {"HSE06": -0.22, "DD-PBE0": -0.24, "r²SCAN": -0.25, "PBEsol": -0.29, "PBEsol on the mesh": -0.2}, "principal_values_in_HSE06_MHz": [0.56, 0.45, -0.17], "axis_of_b_in_HSE06": "-0.37 0.66 0.66", "quadrupole_coupling_eQVzz/h_MHz": {"HSE06": 7.6, "DD-PBE0": 7.45, "r²SCAN": 7.38, "PBEsol": 7.25, "PBEsol on the mesh": 7.21}, "η_in_HSE06": 0.03}, {"nucleus": "³¹P", "count": 1, "role": "the one with the most spin in HSE06", "place_Å": "0.49 -2.23 -2.22", "neighbours": "3 Ga at 2.35 Å", "spin_on_each_atom": {"HSE06": 0.617, "DD-PBE0": 0.547, "r²SCAN": 0.565, "PBEsol": 0.448, "PBEsol on the mesh": 0.46}, "spin_in_its_sphere_in_HSE06": {"s": 0.028, "p": 0.324, "d": -0.002}, "isotropic_a_MHz": {"HSE06": 458, "DD-PBE0": 386, "r²SCAN": 511, "PBEsol": 353, "PBEsol on the mesh": 367}, "axial_b_MHz": {"HSE06": 209, "DD-PBE0": 186, "r²SCAN": 189, "PBEsol": 152, "PBEsol on the mesh": 156}, "principal_values_in_HSE06_MHz": [876, 250, 249], "axis_of_b_in_HSE06": "0.60 -0.57 -0.57"}, {"nucleus": "³¹P", "count": 2, "place_Å": "-2.02 -2.11 0.35", "from_the_nearest_atom_with_the_most_spin_Å": 3.59, "neighbours": "3 Ga at 2.31 to 2.34 Å", "spin_on_each_atom": {"HSE06": 0.054, "DD-PBE0": 0.063, "r²SCAN": 0.063, "PBEsol": 0.069, "PBEsol on the mesh": 0.069}, "spin_in_its_sphere_in_HSE06": {"s": 0.007, "p": 0.028, "d": 0.001}, "isotropic_a_MHz": {"HSE06": 132, "DD-PBE0": 128, "r²SCAN": 147, "PBEsol": 125, "PBEsol on the mesh": 126}, "axial_b_MHz": {"HSE06": 17.4, "DD-PBE0": 20.1, "r²SCAN": 19.8, "PBEsol": 21.5, "PBEsol on the mesh": 21.4}, "principal_values_in_HSE06_MHz": [167, 115, 113], "axis_of_b_in_HSE06": "0.70 0.32 -0.64"}, {"nucleus": "³¹P", "count": 2, "place_Å": "3.22 -2.19 -4.90", "from_the_nearest_atom_with_the_most_spin_Å": 3.83, "neighbours": "4 Ga at 2.36 to 2.39 Å", "spin_on_each_atom": {"HSE06": 0.041, "DD-PBE0": 0.042, "r²SCAN": 0.042, "PBEsol": 0.042, "PBEsol on the mesh": 0.041}, "spin_in_its_sphere_in_HSE06": {"s": 0.002, "p": 0.024}, "isotropic_a_MHz": {"HSE06": 42.0, "DD-PBE0": 36.8, "r²SCAN": 48.7, "PBEsol": 36.0, "PBEsol on the mesh": 38.0}, "axial_b_MHz": {"HSE06": 16.3, "DD-PBE0": 16.6, "r²SCAN": 16.5, "PBEsol": 16.1, "PBEsol on the mesh": 15.9}, "principal_values_in_HSE06_MHz": [74.5, 26.2, 25.2], "axis_of_b_in_HSE06": "0.66 -0.39 -0.65"}, {"nucleus": "³¹P", "count": 1, "place_Å": "0.51 -4.92 -4.92", "from_the_nearest_atom_with_the_most_spin_Å": 3.81, "neighbours": "4 Ga at 2.36 to 2.38 Å", "spin_on_each_atom": {"HSE06": 0.038, "DD-PBE0": 0.039, "r²SCAN": 0.04, "PBEsol": 0.04, "PBEsol on the mesh": 0.04}, "spin_in_its_sphere_in_HSE06": {"s": 0.002, "p": 0.023}, "isotropic_a_MHz": {"HSE06": 36.5, "DD-PBE0": 31.8, "r²SCAN": 42.6, "PBEsol": 31.8, "PBEsol on the mesh": 33.8}, "axial_b_MHz": {"HSE06": 15.4, "DD-PBE0": 15.8, "r²SCAN": 15.7, "PBEsol": 15.6, "PBEsol on the mesh": 15.5}, "principal_values_in_HSE06_MHz": [67.4, 21.4, 20.7], "axis_of_b_in_HSE06": "-0.41 0.65 0.65"}, {"nucleus": "⁶⁹Ga", "count": 2, "place_Å": "-3.46 1.78 -0.93", "from_the_nearest_atom_with_the_most_spin_Å": 5.77, "neighbours": "4 P at 2.33 to 2.39 Å", "spin_on_each_atom": {"HSE06": 0.015, "DD-PBE0": 0.016, "r²SCAN": 0.016, "PBEsol": 0.017, "PBEsol on the mesh": 0.018}, "spin_in_its_sphere_in_HSE06": {"s": 0.003, "p": 0.011, "d": 0.002}, "isotropic_a_MHz": {"HSE06": 44.6, "DD-PBE0": 43.7, "r²SCAN": 45.3, "PBEsol": 43.1, "PBEsol on the mesh": 49.1}, "axial_b_MHz": {"HSE06": 4.87, "DD-PBE0": 5.31, "r²SCAN": 5.44, "PBEsol": 5.53, "PBEsol on the mesh": 5.47}, "principal_values_in_HSE06_MHz": [54.3, 40.0, 39.4], "axis_of_b_in_HSE06": "-0.52 0.53 0.67"}, {"nucleus": "⁶⁹Ga", "count": 1, "place_Å": "-0.89 -3.57 -3.57", "from_the_nearest_atom_with_the_most_spin_Å": 2.35, "neighbours": "4 P at 2.35 to 2.38 Å", "spin_on_each_atom": {"HSE06": 0.006, "DD-PBE0": 0.007, "r²SCAN": 0.004, "PBEsol": 0.009, "PBEsol on the mesh": 0.009}, "spin_in_its_sphere_in_HSE06": {"s": -0.003, "p": -0.005, "d": 0.01}, "isotropic_a_MHz": {"HSE06": -51.1, "DD-PBE0": -42.3, "r²SCAN": -43.3, "PBEsol": -29.7, "PBEsol on the mesh": -30.2}, "axial_b_MHz": {"HSE06": -1.54, "DD-PBE0": -1.36, "r²SCAN": -1.44, "PBEsol": -1.08, "PBEsol on the mesh": -1.08}, "principal_values_in_HSE06_MHz": [-54.2, -51.0, -48.2]}, {"nucleus": "⁶⁹Ga", "count": 2, "place_Å": "1.84 -3.54 -0.82", "from_the_nearest_atom_with_the_most_spin_Å": 2.35, "neighbours": "4 P at 2.35 to 2.38 Å", "spin_on_each_atom": {"HSE06": 0.013, "DD-PBE0": 0.014, "r²SCAN": 0.011, "PBEsol": 0.015, "PBEsol on the mesh": 0.016}, "spin_in_its_sphere_in_HSE06": {"s": -0.003, "d": 0.01}, "isotropic_a_MHz": {"HSE06": -37.2, "DD-PBE0": -28.7, "r²SCAN": -30.9, "PBEsol": -16.3, "PBEsol on the mesh": -16.9}, "axial_b_MHz": {"HSE06": 3.7, "DD-PBE0": 3.6, "r²SCAN": 3.03, "PBEsol": 3.31, "PBEsol on the mesh": 3.42}, "principal_values_in_HSE06_MHz": [-42.6, -39.3, -29.8], "axis_of_b_in_HSE06": "0.57 -0.52 0.64"}], "agreement_between_methods": {"about": "Each is against HSE06. The overlap is 1 − Σ|s − s′|/Σ(|s| + |s′|) over all atoms, and is 1 where their spins are the same. The counts and the mean are over the shells above that have a principal value of 5 MHz or more in HSE06, and the mean is of the changes' sizes, in the principal value whose axis lies nearest to that of HSE06's largest.", "DD-PBE0": {"overlap_of_the_atoms'_spins": 0.93, "shells_with_the_same_sign_of_a": "7 of 7", "same_strongest_shell": true, "mean_change_in_the_largest_principal_value_percent": 9}, "r²SCAN": {"overlap_of_the_atoms'_spins": 0.94, "shells_with_the_same_sign_of_a": "7 of 7", "same_strongest_shell": true, "mean_change_in_the_largest_principal_value_percent": 10}, "PBEsol": {"overlap_of_the_atoms'_spins": 0.84, "shells_with_the_same_sign_of_a": "7 of 7", "same_strongest_shell": true, "mean_change_in_the_largest_principal_value_percent": 19}}, "host_crystal": {"space_group": "F-43m", "primitive_cell_Å": ["2.7260 -2.7260 0.0000", "-2.7260 0.0000 -2.7260", "2.7260 2.7260 0.0000"], "supercell_matrix": [[-3, -6, -3], [-3, 0, 3], [-3, 0, -3]], "nearest_image_Å": 16.4}, "run_times": ["a rough start in PBEsol or PBEsol+U, an HSE06 relaxation, and the couplings in HSE06 and then in the three other methods, and in PBEsol on a mesh, in VASP (215 atoms): 14,892 s on 32 vCPUs (AMD EPYC)."]}